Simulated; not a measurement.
{"formula": "BiPaMoO6", "space_group": "P-31c", "property": "effective masses", "method": {"name": "r²SCAN without spin–orbit coupling or phonons, as the bare bands' conductivity masses, averaged over each edge's carriers at 300 K", "program": "The DFT code and BoltzTraP2 26.3.1"}, "notes": ["A carrier's mass is the harmonic mean over directions.", "The distance to the next band is the least at one k-point, among the states within 0.1 eV of the edge.", "The moments are held in their order, which a real crystal may have lost at 300 K. Another order, even of nearly the same energy, can halve or double a heavy mass.", "In reality an actinide's 5f bands are much changed by spin–orbit coupling and by correlation, which are left out, so the figures for any edge that is made of them are only a rough guide.", "Coordinates of k are in the reciprocal axes of the conventional cell.", "The remaining notes are on the crystal's structure and ground state.", "Few compounds of Pa have been made, so a missing competing phase is likelier than usual.", "The ground state's two gaps alone don't show whether spin–orbit coupling has inverted the bands.", "With spin–orbit coupling a gap in r²SCAN is usually too narrow, unless the bands are inverted, so it needn't be nearer the real one than the gap without.", "r²SCAN can choose the wrong magnetic order, or give one to a crystal that really has none."], "caution": "Some of these results are doubtful; see the notes after them.", "structure": {"cell": {"a": 5.562, "c": 9.816}, "sites": [["Bi", "2b", 0, 0, 0], ["Pa", "2c", "1/3", "2/3", 0.25], ["Mo", "2d", "2/3", "1/3", 0.25], ["O", "12i", 0.0214, 0.3658, 0.6374]], "relaxed_in": "r²SCAN", "starting_structure": "a calculated one from the Alexandria database"}, "values": {"electron_mass_mₑ": 6.4, "electron_masses_by_direction_mₑ": {"in the ab plane": 5.2, "along c": 12}, "electron_density_of_states_mass_mₑ": 10, "effective_density_of_conduction_states_at_300_K_per_cm3": 7.9e+20, "conduction_bottom_at": "M", "distance_to_the_next_conduction_band_of_its_spin_eV": 0.59, "hole_mass_mₑ": 15, "hole_masses_by_direction_mₑ": {"in the ab plane": 14, "along c": 17}, "hole_density_of_states_mass_mₑ": 11, "effective_density_of_valence_states_at_300_K_per_cm3": 8.7e+20, "valence_top_at": "near k = (0.67, −0.33, 0.06)", "distance_to_the_next_valence_band_of_its_spin_eV": 0.0}, "ground_state": {"method": "r²SCAN", "program": "dft", "energy_above_hull_meV_per_atom": 174, "magnetic_order": "antiferromagnetic"}, "notes_on_the_results": {"notes": ["Spin–orbit coupling, which is left out, takes much of r²SCAN's gap, so the real masses may be far from these, and even several times lighter.", "The gap of these bands, 0.32 eV, is well under HSE06's, 1.58, but HSE06 can overstate the gaps of such compounds, so either may be the nearer.", "The real crystal may be a metal, without these band edges.", "The remaining notes are on the crystal's structure and ground state.", "Without a U, the gap in r²SCAN of a compound with moments on an open d shell can be several times too narrow."], "on_the_method": {"known_error": "We have no test on magnets or on bands as narrow as its electrons' and holes', whose masses depend strongly on the functional, and whose real carriers often hop as small polarons."}}, "run_times": {"this_property": ["r²SCAN single point with band energies, 5 runs (18 atoms, 196 k-points, spin-polarised): from 25 s (bands at 1 k-point) to 2.2 min (bands at 320 k-points) on 16 vCPUs, summing to 4.9 min.", "BoltzTraP2, band interpolation and Boltzmann transport (18 atoms, 6 bands, 119 irreducible k-points): 5 s on 4 vCPUs (Intel Xeon).", "Together these used 79 vCPU-minutes."]}}